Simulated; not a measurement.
{"formula": "NiFe2Br8", "space_group": "C2/m", "property": "refractive index and optical absorption", "method": {"name": "r²SCAN+U+rVV10 by independent particles, moved to HSE06's gap, without excitons, local fields, phonons or spin–orbit coupling", "program": "dft", "known_error": "We have no test on magnets, and in our tests on 54 other crystals with direct gaps over 1.2 eV, it missed the refractive index measured below the gap by 3% on average."}, "notes": ["In a magnet one shift for all transitions is crude, and those within an ion's own shell, which colour many such crystals, are missing. Local fields would lower the index and the absorption most for light polarised perpendicular to its chains.", "The onsets share the error of HSE06's gap. In our tests on 44 magnetic insulators of 3d metals, HSE06 missed the measured gap, mostly an edge of absorption, by 0.7 eV on average, and was usually too wide.", "The remaining notes are on the crystal's structure and ground state.", "A non-collinear magnetic order, of which none was calculated, may be lower.", "In our tests on five chlorides and bromides, the gap in r²SCAN with a U was up to 1.5 eV too narrow.", "r²SCAN+U+rVV10 can choose the wrong magnetic order, or give one to a crystal that really has none."], "caution": "The crystal's structure or ground state is in some doubt; see the notes after the results.", "structure": {"cell": {"a": 13.179, "b": 7.82, "c": 6.231, "beta": 92.26}, "sites": [["Ni", "2a", 0, 0, 0], ["Fe", "4i", 0.1713, 0, 0.6179], ["Br", "4i", 0.1662, 0, 0.2374], ["Br", "4i", 0.3397, 0, 0.7255], ["Br", "8j", 0.0797, 0.231, 0.7682]], "relaxed_in": "r²SCAN+U+rVV10 (U = 2.4 eV on Ni and 2.5 eV on Fe)", "starting_structure": "a calculated one from the Open Quantum Materials Database"}, "values": {"refractive_index_at_long_wavelengths": 2.07, "electronic_permittivity": 4.29, "refractive_index_at_589_nm": 2.25, "refractive_index_at_589_nm_by_polarisation": {"along b": 2.09, "at 14° from c": 2.28, "at 16° from a": 2.36}, "birefringence_at_long_wavelengths": 0.176, "birefringence_at_589_nm": 0.269, "abbe_number": 5.6, "onset_of_direct_absorption_at_1_per_μm_eV": 2.82, "onset_above_band_gap_eV": 0.09, "onset_of_direct_absorption_at_10_per_μm_eV": 2.96, "direct_absorption_at_589_nm_per_μm": 0, "efficiency_of_an_ideal_solar_cell_0.5_μm_thick_by_direct_absorption_percent": 6.6}, "ground_state": {"method": "r²SCAN+U+rVV10", "program": "dft", "energy_above_hull_meV_per_atom": 59, "magnetic_order": "antiferromagnetic"}, "notes_on_the_results": {"notes": ["Every transition is moved up by 0.75 eV, which makes the least direct gap 2.79 eV, as in HSE06. The band gap in HSE06 is 2.73 eV, and without phonons nothing is absorbed between the two.", "The transition across r²SCAN+U+rVV10's least direct gap is forbidden or nearly so: its Kane energy 2|p|²/m is under 0.01 eV. No transition at that point up to 3.0 eV higher has a mean Kane energy of 1 eV.", "Some polarisation reaches 1 per μm at 2.80 eV, and at 2.88 eV all of them do, a spread of 0.08 eV. The first polarisation lies at 43° from c and the last along b, 90° apart.", "Up to 10 eV, the mean ε₂, smoothed by 0.1 eV, has peaks of 5.6 at 3.2 eV, 2.4 at 5.0 eV and 1.9 at 6.1 eV.", "Sunlight (AM1.5G) offers 3.7 mA/cm² above the band gap of 2.73 eV, of which a film 500 nm thick on a mirror, with no reflection at its front, absorbs 3.0 by direct transitions. With only the radiative loss of a perfect absorber with that gap, a film's efficiency would be 6.6%.", "The remaining notes are on the crystal's structure and ground state.", "The crystal's relaxation moved far from the starting structure."]}, "run_times": {"this_property": ["HSE06 single point with band energies (22 atoms, 18 k-points, bands at 8 k-points, spin-polarised): 45 s on 32 vCPUs (Intel Xeon).", "r²SCAN+U+rVV10 single point with independent-particle optics (22 atoms, 72 k-points, 36-point k-mesh for the optics, 249 bands, k·p interpolation between the k-points, spin-polarised): 2.2 min on 16 vCPUs (Intel Xeon).", "r²SCAN+U+rVV10 single point with independent-particle optics (22 atoms, 72 k-points, 1 k-point for the optics, 71 empty bands, spin-polarised): 98 s on 16 vCPUs (Intel Xeon).", "Together these used 86 vCPU-minutes."]}}